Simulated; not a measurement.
{"formula": "SrNi2As2", "space_group": "I4/mmm", "property": "Bader charges", "method": {"name": "r²SCAN, with Bader's analysis of the density", "program": "our DFT code", "known_error": "In our tests on over 100 crystals, our DFT code's and VASP's mean charges of an element differed by 0.01 e in the median, and by about 0.3 e at most, in perchlorates, where our DFT code's match a calculation with all the electrons."}, "notes": ["A Bader charge is not an oxidation state: in a salt it's usually smaller, and in an alloy it also counts how the atoms share the space.", "Our own script averages the atoms' charges, and gives any maximum of the density on a bond between two like atoms of a non-metal or metalloid to those atoms.", "Electrons between the atoms, as in an electride, count as an atom's unless the density has a maximum there."], "values": {"mean_charges_e": {"Sr": 1.42, "Ni": 0.0, "As": -0.71}, "mean_basin_volumes_Å3": {"Sr": 18.4, "Ni": 13.5, "As": 22.9}}, "structure": {"cell": {"a": 4.083, "c": 10.945}, "sites": [["Sr", "2a", 0, 0, 0], ["Ni", "4d", 0, 0.5, 0.25], ["As", "4e", 0, 0, 0.3544]], "relaxed_in": "r²SCAN", "starting_structure": "a calculated one from the Materials Project"}, "ground_state": {"method": "r²SCAN", "program": "our DFT code", "energy_above_hull_meV_per_atom": 0, "magnetic_order": "none"}, "run_times": {"this_property": ["Our DFT code, r²SCAN single point with Bader charges (5 atoms, 972 k-points): 6 s on 4 vCPUs (AMD EPYC)."]}}